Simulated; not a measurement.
{"formula": "BaCl2·H2O", "space_group": "Pnma", "property": "point defect", "of": {"defect": "F on O's site"}, "method": {"name": "r²SCAN supercell at one k-point, searched from several starting structures in PBEsol, corrected for its size, and set against HSE06's band edges", "program": "VASP 6.6.1, with our DFT code for the band edges and the permittivity, and pydefect 0.10.1 for the correction"}, "notes": ["Charges from +1 to −1 were calculated, in a supercell of 72 atoms whose images lie 10.2 Å apart. There, at one mean-value k-point, away from Γ, VASP relaxed twelve defect structures with PBEsol, and then, with r²SCAN, the best at each charge that the defect held. A relaxation stops, often at its first step in the second functional, once it is predicted to gain under 4 meV more in the first or 8 meV in the second, and that gain is counted. One that runs out of steps may have up to 50 meV left. The size correction (after Kumagai and Oba) uses a static permittivity of 7.0 to 11.5 by axis.", "The remaining notes are on the crystal's structure and ground state.", "The gap in r²SCAN is typically 20 to 30% too narrow, by our tests."], "caution": "Some of these results are doubtful; see the notes after them.", "structure": {"cell": {"a": 11, "b": 4.515, "c": 9.124}, "sites": [["Ba", "4c", 0.1916, 0.25, 0.1013], ["O", "4c", 0.1535, 0.25, 0.5912], ["H", "4c", 0.0824, 0.25, 0.6551], ["H", "4c", 0.1185, 0.25, 0.494], ["Cl", "4c", 0.3783, 0.25, 0.8297], ["Cl", "4c", 0.3967, 0.25, 0.377]], "relaxed_in": "r²SCAN", "starting_structure": "a calculated one from the Materials Project"}, "values": {"host_band_gap_eV": 6.62, "stable_charges": [1, -1], "transition_levels": [{"charges": "+1/-1", "above_valence_band_eV": 2.89, "below_conduction_band_eV": 3.72}], "formation_energy_with_fermi_level_at_valence_band_top_eV": {"+1": -0.47, "-1": 5.31}, "formation_energy_with_fermi_level_in_mid_gap_eV": 2.0, "growth_for_these_energies": {"favours_the_defect": "most", "chemical_potentials_from_elements_at_0_K_eV": {"F": -3.26, "O": -1.76}, "in_equilibrium_with": ["Cl₂ gas at 1000 K and 1 bar", "H₂ gas at 1000 K and 1 bar", "solid BaCl₂ from the Materials Project", "solid BaCl₂·2H₂O from the Materials Project", "solid BaClF from the Materials Project"]}}, "ground_state": {"method": "r²SCAN", "program": "our DFT code", "energy_above_hull_meV_per_atom": 1, "magnetic_order": "none"}, "notes_on_the_results": {"notes": ["Aligned by the mean electrostatic potential, HSE06's valence-band top lies 0.56 eV below r²SCAN's, and its conduction-band bottom 0.16 eV above r²SCAN's, whose gap is 5.89 eV with the supercell's settings. Unless it is said below, a deep level stays put while those edges move, so its depth changes by that edge's shift.", "The level (+1/−1) takes more than one electron at once (negative U), and there the charge 0 lies 1.60 eV higher.", "At a charge of +1, it has 1 H at 1.02 Å, where O had 2 H at 0.97 Å (of which 1 H is now 1.61 Å away), and lies 0.3 Å off the site, and 2 H atoms have moved 0.8 Å off their sites. At a charge of −1, it has 1 H at 2.04 Å and 2 Ba at 2.49 Å, where O had 2 H at 0.97 Å (of which 1 H is now 2.79 Å away), and lies 0.4 Å off the site, and 2 H atoms have moved 1.7 to 2.0 Å off their sites.", "These energies put the crystal 1 meV per atom above its competing phases of other formulas, which is within the functional's error, so it is taken as level with them, which narrows the chemical potentials' range or fixes them.", "With the Fermi level at the valence-band top, the formation energy is 4.02 eV at a charge of 0. By these runs that charge is never stable.", "Cl₂, F₂, H₂ and O₂ are taken as no richer than at 1000 K and 1 bar, and all else is at 0 K. With the Fermi level less than 0.47 eV above the valence-band top, or less than 1.31 eV below the conduction-band bottom, its energy is below zero, so it would form until it had pushed the Fermi level back.", "Only the nearest neighbours are listed, so longer bonds may be left out. HSE06 often makes so wide a gap too narrow, by a few tenths of an eV or, in the widest, by over 2 eV, so levels may lie further from one edge or both than is given, and one just inside the true gap may be missed. The edges' error also passes into the formation energies of charged states, and of those with a shallow or localised carrier."], "on_the_method": {"known_error": "Twenty donors' levels were 0.15 eV from measured ones on average, but the seven deeper than 0.1 eV were 0.4 off and the worst 1.4; formation energies were 0.5 eV off for Schottky and Frenkel pairs, nearly all in halides, and a like calculation of neutral oxygen vacancies was 0.8 eV off."}}, "run_times": {"this_property": ["Our DFT code, r²SCAN single point (24 atoms, 24 k-points): 13 s on 4 vCPUs (AMD EPYC).", "Our DFT code, HSE06 single point with band energies (24 atoms, 12 k-points, bands at 2 k-points): 88 s on 16 vCPUs (AMD EPYC).", "Our DFT code, r²SCAN single point with band energies (24 atoms, 48 k-points, bands at 4 k-points): 22 s on 4 vCPUs (AMD EPYC).", "Our DFT code, r²SCAN DFPT Γ-point phonons, permittivity and Born charges with their ground state (24 atoms, 24 k-points, further k-points of its own for the field's response): 49 s on 16 vCPUs (AMD EPYC).", "pydefect, finite-size charge corrections, 11 runs: 2 to 3 s each on 4 vCPUs (AMD EPYC), summing to 23 s.", "Its runs, timed or not, include those on the perfect crystal, and any on an element, but not those behind its hull of competing phases."]}}